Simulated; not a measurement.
{"conductor": "NiAl (CsCl type)", "space_group": "Pm-3m (221)", "shape": "a free-standing (110) film", "atoms_in_the_bare_cut's_repeat": "Al9Ni9", "cover_on_the_upper_face": "N", "nominal_thickness_nm_at_r²SCAN's_lattice": 1.82, "series": ["The (110) films of NiAl (CsCl type), with N on the upper face", "Covers on the 1.82 nm (110) film of NiAl (CsCl type)"], "about": "The ballistic conductance counts the channels that are open along the current, with the atoms at rest. It's the most that this perfect periodic structure could pass, with ideal contacts, and isn't a resistivity: a real line conducts far less once it's longer than a mean free path, and roughness can scatter its surface's states most.", "method": "Plane-wave PAW DFT in VASP, in r²SCAN, PBEsol and RPBE, at 450 eV, with the datasets N, Al and Ni, about 13 Å of vacuum and no dipole correction. The structure is r²SCAN's, and in PBEsol and RPBE it's scaled evenly to that method's own bulk volume, without being relaxed again. The self-consistent run, which gives the work function, has a Gaussian smearing of 0.06 eV, and k-points that span 60 Å or more. In its fixed potential we took the bands and their slopes at 192 k-points in r²SCAN. Our own script then continued each level linearly across its cell of that mesh, found the chemical potential at 300 K, and averaged the number of open channels over the electrons' energies. The bulk's values are calculated likewise, along the same direction. The nominal thickness is that of a layer that holds the conductor's atoms at the bulk's mean volume for an atom. The adsorption energy is over the bare film and half of a molecule of N2, at 0 K and with no zero-point energy, so a negative one binds. 1 fΩ m² is 10⁻¹⁵ Ω m², and one quantum is 77.5 µS.", "structure_found_by": "It's a flat cut through the crystal. It keeps r²SCAN's bulk lattice along its plane, in the shortest repeat. PBEsol relaxed all its atoms, both as cut and from a shaken start with no symmetry. The shaken one ended no lower, to within 7 meV, so r²SCAN then relaxed the other. Longer repeats and other packings weren't searched, so it needn't be the lowest form, and a real film might reconstruct or break up. One N atom in each repeat was then set on the upper face at 6 places in turn, and the whole film was shaken and relaxed in PBEsol. Those ended up to 0.39 eV apart, and r²SCAN relaxed the lowest, in any symmetry that it nearly had and that cost it no energy. Other coverages, other orders and starts beneath the face weren't tried. The cover has one atom in each repeat of the bare film, or 8.6 per nm². It's perfectly ordered, so it changes the bands but scatters nothing. Its atoms lie 2.9 Å apart, in rows that are 4.0 Å apart and run at 0° to [001] and 90° to [1-10]. r²SCAN's relaxation has 0.1 eV of smearing, and k-points that span 40 Å or more. With those it also tried a start with parallel moments and one with mixed signs. No moment of 0.1 μB stayed that lowers the cell by 3 meV, so the final runs start with no spin.", "tests": "Our sums gave free electrons' exact conductance within 1% in one, two and three dimensions, but they can miscount at a node or a small gap, usually upwards, unless the mesh there is very fine. Several metals' bulk conductances are within about 1% of those that a second code, our DFT code, gave by another method, and CoSi's and CuAl2's within 3%. A finer mesh moved most tested bulks' by at most about 1%. In seven films, of Cu, Ru, Mo, NiAl, MoP, CoSi and NbAs, a cutoff of 600 eV, 5 Å more vacuum, denser k-points or a finer mesh for the bands moved r²SCAN's conductance by at most 1.1%, its excess energy by 0.4% and its work function by 0.03 eV (0.7%). ", "lab_check": "The conductance hasn't been checked against measurements. The work functions missed our check, on 24 clean faces of ten elements, in films of 1.5 nm or more, against Derry, Kern and Worth's recommended values (as arXiv:1902.07811 quotes them). On average r²SCAN's were 0.28 eV (5.9%) off, PBEsol's 0.20 eV (4.2%) and RPBE's 0.41 eV (8.7%), mostly too low, where our mark was 5%. Their changes between faces were 38 to 43% off, against a mark of 35%, though about 89% had the right sign.", "results": {"r²SCAN": {"ballistic_conductance_along": {"[001]": {"in_quanta_of_2e2_over_h_per_nm_of_width": 18.1, "per_area_of_the_cross_section_per_fOhm_m2": 0.772, "the_bulk's_per_fOhm_m2": 0.988, "over_the_bulk's": 0.782, "over_the_bare_film's": 0.791, "quanta_with_the_chemical_potential_shifted_by_eV": {"-0.2": 19.1, "-0.1": 18.5, "+0.1": 18.0, "+0.2": 18.2}, "conductivity_over_the_bulk's_if_all_states_had_one_lifetime": 0.571}, "[1-10]": {"in_quanta_of_2e2_over_h_per_nm_of_width": 13.0, "per_area_of_the_cross_section_per_fOhm_m2": 0.555, "the_bulk's_per_fOhm_m2": 1.03, "over_the_bulk's": 0.539, "over_the_bare_film's": 0.619, "quanta_with_the_chemical_potential_shifted_by_eV": {"-0.2": 13.6, "-0.1": 13.2, "+0.1": 13.4, "+0.2": 13.6}, "conductivity_over_the_bulk's_if_all_states_had_one_lifetime": 0.344}}, "density_of_states_at_the_chemical_potential_per_eV_and_atom_of_the_conductor": 0.401, "the_bulk's_density_of_states": 0.391, "mean_of_the_two_faces'_work_functions_eV": 5.36, "adsorption_energy_eV_per_atom": 0.35}, "PBEsol": {"lengths_scaled_by": 1.0003, "ballistic_conductance_along": {"[001]": {"in_quanta_of_2e2_over_h_per_nm_of_width": 18.0, "per_area_of_the_cross_section_per_fOhm_m2": 0.764, "the_bulk's_per_fOhm_m2": 0.995, "over_the_bulk's": 0.768, "over_the_bare_film's": 0.762, "quanta_with_the_chemical_potential_shifted_by_eV": {"-0.2": 19.7, "-0.1": 18.7, "+0.1": 18.1, "+0.2": 18.2}, "conductivity_over_the_bulk's_if_all_states_had_one_lifetime": 0.56}, "[1-10]": {"in_quanta_of_2e2_over_h_per_nm_of_width": 13.3, "per_area_of_the_cross_section_per_fOhm_m2": 0.565, "the_bulk's_per_fOhm_m2": 1.03, "over_the_bulk's": 0.548, "over_the_bare_film's": 0.624, "quanta_with_the_chemical_potential_shifted_by_eV": {"-0.2": 14.1, "-0.1": 13.5, "+0.1": 13.4, "+0.2": 13.4}, "conductivity_over_the_bulk's_if_all_states_had_one_lifetime": 0.347}}, "density_of_states_at_the_chemical_potential_per_eV_and_atom_of_the_conductor": 0.42, "the_bulk's_density_of_states": 0.401, "mean_of_the_two_faces'_work_functions_eV": 5.33, "adsorption_energy_eV_per_atom": 0.34}, "RPBE": {"lengths_scaled_by": 1.0186, "ballistic_conductance_along": {"[001]": {"in_quanta_of_2e2_over_h_per_nm_of_width": 18.1, "per_area_of_the_cross_section_per_fOhm_m2": 0.756, "the_bulk's_per_fOhm_m2": 0.966, "over_the_bulk's": 0.783, "over_the_bare_film's": 0.779, "quanta_with_the_chemical_potential_shifted_by_eV": {"-0.2": 19.4, "-0.1": 18.4, "+0.1": 17.9, "+0.2": 17.8}, "conductivity_over_the_bulk's_if_all_states_had_one_lifetime": 0.58}, "[1-10]": {"in_quanta_of_2e2_over_h_per_nm_of_width": 13.1, "per_area_of_the_cross_section_per_fOhm_m2": 0.547, "the_bulk's_per_fOhm_m2": 0.997, "over_the_bulk's": 0.549, "over_the_bare_film's": 0.614, "quanta_with_the_chemical_potential_shifted_by_eV": {"-0.2": 13.8, "-0.1": 13.4, "+0.1": 13.5, "+0.2": 13.3}, "conductivity_over_the_bulk's_if_all_states_had_one_lifetime": 0.353}}, "density_of_states_at_the_chemical_potential_per_eV_and_atom_of_the_conductor": 0.446, "the_bulk's_density_of_states": 0.425, "mean_of_the_two_faces'_work_functions_eV": 5.14, "adsorption_energy_eV_per_atom": 0.65}}, "agreement_on_the_conductance_per_area": {"[001]": {"range_across_methods_as_percent_of_their_mean": 2, "it_is": "below the bulk's in every method"}, "[1-10]": {"range_across_methods_as_percent_of_their_mean": 3, "it_is": "below the bulk's in every method"}}, "inside_the_film": {"about": "In r²SCAN. The shares of the conductance along [001] weigh each state by its projections on the atoms' spheres, which favour d orbitals.", "layers": 9, "spacings_of_the_top_layers_in_the_bulk_and_here_A": [[2.023, 2.107], [2.023, 2.031], [2.023, 2.02]], "the_cover": {"atoms_per_nm2": 8.6, "height_over_the_conductor's_highest_atom_A": 0.61, "bonds_within_1.25_times_its_shortest_A": {"Al": [1.78, 1.78], "Ni": [1.79]}, "percent_of_the_conductance": 4.0}, "percent_of_the_conductance_by_layer_from_the_top": [["AlNi", 11.2], ["AlNi", 9.4], ["AlNi", 9.2], ["AlNi", 10.0], ["AlNi", 10.1], ["AlNi", 10.6], ["AlNi", 11.4], ["AlNi", 11.5], ["AlNi", 12.6]]}, "structure_in_r²SCAN": {"repeat_A": [[2.8616, 0.0, 0.0], [0.0, 4.0469, 0.0]], "currents'_directions": {"[001]": [1.0, 0.0, 0.0], "[1-10]": [0.0, 1.0, 0.0]}, "atoms_A": [["Al", 1.43, 2.028, 7.44], ["Ni", -0.001, 0.006, 7.619], ["Al", 1.43, -0.003, 9.529], ["Ni", -0.001, 2.022, 9.555], ["Al", 1.43, 2.005, 11.563], ["Ni", -0.001, -0.021, 11.543], ["Al", 1.43, -0.022, 13.578], ["Ni", -0.001, 2.0, 13.584], ["Al", 1.43, 2.0, 15.602], ["Ni", -0.001, -0.014, 15.607], ["Al", 1.43, -0.061, 17.618], ["Ni", -0.001, 1.958, 17.631], ["Al", 1.43, 1.953, 19.676], ["Ni", -0.001, -0.102, 19.613], ["Al", 1.43, 0.005, 21.601], ["Ni", -0.001, 2.015, 21.751], ["Al", 1.43, 1.857, 24.093], ["Ni", -0.001, -0.026, 23.472], ["N", -0.001, 2.727, 24.707]]}, "notes_on_the_results": {"doubts": ["In r²SCAN the cover is unstable to its molecules at this coverage."]}, "run_times": ["r²SCAN relaxation of a bulk crystal, in VASP, 2 runs (2 atoms): 11 to 27 s each on 16 vCPUs (AMD EPYC).", "r²SCAN bands of a bulk crystal, in VASP (2 atoms): 209 s on 16 vCPUs (AMD EPYC).", "PBEsol relaxation of a bulk crystal, in VASP, 2 runs (2 atoms): 7 to 8 s each on 16 vCPUs (AMD EPYC).", "PBEsol bands of a bulk crystal, in VASP (2 atoms): 84 s on 16 vCPUs (AMD EPYC).", "RPBE relaxation of a bulk crystal, in VASP, 2 runs (2 atoms): 8 to 10 s each on 16 vCPUs (AMD EPYC).", "RPBE bands of a bulk crystal, in VASP (2 atoms): 85 s on 16 vCPUs (AMD EPYC).", "PBEsol relaxation of a film, in VASP, 9 runs (18 to 19 atoms): 121 to 2,905 s each on 16 vCPUs (AMD EPYC, Intel Xeon).", "r²SCAN relaxation of a film, in VASP, 2 runs (18 to 19 atoms): 499 to 1,117 s each on 16 vCPUs (AMD EPYC).", "r²SCAN single point of a film, in VASP, 5 runs (18 to 19 atoms): 466 to 1,208 s each on 16 vCPUs (AMD EPYC, Intel Xeon).", "r²SCAN bands of a film, in VASP, 2 runs (18 to 19 atoms): 1,580 to 2,819 s each on 16 vCPUs (AMD EPYC, Intel Xeon).", "r²SCAN single point of a bulk crystal, in VASP (2 atoms): 75 s on 16 vCPUs (AMD EPYC).", "PBEsol bands of a film, in VASP, 2 runs (18 to 19 atoms): 1,064 to 1,170 s each on 16 vCPUs (AMD EPYC).", "PBEsol single point of a bulk crystal, in VASP (2 atoms): 38 s on 16 vCPUs (AMD EPYC).", "RPBE bands of a film, in VASP, 2 runs (18 to 19 atoms): 735 to 1,188 s each on 16 vCPUs (AMD EPYC).", "RPBE single point of a bulk crystal, in VASP (2 atoms): 42 s on 16 vCPUs (AMD EPYC).", "PBEsol relaxation of a film, in VASP, which ended unfinished (19 atoms): 2,528 s on 16 vCPUs (AMD EPYC).", "r²SCAN relaxation of a molecule, in VASP, 2 runs (2 atoms): 21 to 35 s each on 16 vCPUs (AMD EPYC).", "r²SCAN single point of a molecule, in VASP (2 atoms): 20 s on 16 vCPUs (AMD EPYC).", "PBEsol single point of a film, in VASP (18 atoms): 337 s on 16 vCPUs (Intel Xeon).", "PBEsol relaxation of a molecule, in VASP, 2 runs (2 atoms): 8 to 25 s each on 16 vCPUs (AMD EPYC, Intel Xeon).", "PBEsol single point of a molecule, in VASP (2 atoms): 11 s on 16 vCPUs (AMD EPYC).", "RPBE single point of a film, in VASP (18 atoms): 287 s on 16 vCPUs (Intel Xeon).", "RPBE relaxation of a molecule, in VASP, 2 runs (2 atoms): 7 to 18 s each on 16 vCPUs (AMD EPYC, Intel Xeon).", "RPBE single point of a molecule, in VASP (2 atoms): 19 s on 16 vCPUs (AMD EPYC)."]}